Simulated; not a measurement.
{"formula": "Ca2Pt3", "space_group": "Cmce", "property": "electric field gradients and quadrupole couplings", "method": {"name": "r²SCAN", "program": "dft", "known_error": "These runs use's own PAW data, which differ from the ground state's."}, "notes": ["The gradients are for atoms at rest. Vzz is the tensor's principal value of largest size. A coupling is the size of eQVzz/h, for the isotope's tabulated quadrupole moment Q (Stone, IAEA, INDC(NDS)-0833, 2021). A site's number counts its element's sites in the structure's order.", "Spin–orbit coupling is left out, which can move the gradients at and beside Pt. In our tests it moved some heavy elements' by next to nothing, and Bi's in Bi₂Se₃ by over half."], "caution": "Some of these results are doubtful; see the notes after them.", "structure": {"cell": {"a": 5.4, "b": 9.489, "c": 8.217}, "sites": [["Ca", "8f", 0, 0.1563, 0.4068], ["Pt", "4a", 0, 0, 0], ["Pt", "8e", 0.25, 0.4022, 0.25]], "relaxed_in": "r²SCAN", "starting_structure": "a calculated one from the Open Quantum Materials Database"}, "values": {"sites": {"Ca": {"Vzz_1e21_V_per_m2": -1.94, "asymmetry": 0.1, "isotope": "43Ca", "quadrupole_coupling_size_MHz": 1.91, "highest_NQR_line_MHz": 0.409}, "Pt1": {"Vzz_1e21_V_per_m2": -28.0, "asymmetry": 0.27, "Vzz_axis": "at 31° to its shortest bond (to Pt)"}, "Pt2": {"Vzz_1e21_V_per_m2": -31.1, "asymmetry": 0.38, "Vzz_axis": "at 35° to its shortest bond (to Pt)"}}}, "ground_state": {"method": "r²SCAN", "program": "dft", "energy_above_hull_meV_per_atom": 8, "magnetic_order": "none"}, "notes_on_the_results": {"notes": ["By Löwdin's projections in the DFT code, Pt1's d orbitals hold 9.10 electrons, and dxy + dx²−y² − (dxz + dyz)/2 − dz² is +0.23, with z along the axis of Vzz; Pt2's d orbitals hold 9.11 electrons, and dxy + dx²−y² − (dxz + dyz)/2 − dz² is +0.20, with z along the axis of Vzz. These counts move charge from anions to cations, so they compare only between sites with like neighbours, and to about 0.03 electron. A positive imbalance makes Vzz more positive, but uneven p orbitals, which aren't counted, often outweigh it.", "The gradient at Pt1 and Pt2 is what is left of large parts that cancel.", "At Ca, a coarser mesh of k-points may change the gradient by up to a quarter, or by 0.04 × 10²¹ V/m² where it is small.", "We haven't compared a gradient at Pt1 and Pt2 with measurement, so the known error doesn't cover it.", "The remaining notes are on the crystal's structure and ground state.", "The crystal lies 8 meV per atom above another structure of this formula, one from Alexandria in space group Immm."]}, "run_times": {"this_property": ["r²SCAN single point with electric field gradients (10 atoms, 1,890 k-points): 5.2 min on 4 vCPUs (Intel Xeon).", "r²SCAN single point with electric field gradients on a coarser k-mesh as a check (10 atoms, 1,008 k-points): 77 s on 4 vCPUs (Intel Xeon).", "r²SCAN single point (10 atoms, 480 k-points): 32 s on 4 vCPUs (AMD EPYC).", "Together these used 28 vCPU-minutes."]}}